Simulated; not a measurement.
{"formula": "Au", "space_group": "Im-3m", "property": "phonon-limited electrical resistivity", "method": {"name": "An attempt at harmonic phonons and their coupling to the electrons by linear response in PBEsol, with spin–orbit coupling", "program": "dft", "known_error": "In our tests on 16 heavy metals it gave 0.6 to 1.3 times the measured resistivities, and typically 0.85 times."}, "notes": ["The second relaxation has no spin–orbit coupling.", "It's in PBEsol since the DFT code's linear response in r²SCAN doesn't take spin–orbit coupling."], "caution": "The crystal's structure or ground state is in some doubt; see the notes after the results.", "values": {"resistivity_300K_microohm_cm": null}, "structure": {"cell": {"a": 3.278}, "sites": [["Au", "2a", 0, 0, 0]], "relaxed_in": "r²SCAN", "starting_structure": "a calculated one from the Materials Cloud three-dimensional crystals database, as copied in the data set Massive Atomic Diversity"}, "ground_state": {"method": "r²SCAN", "program": "dft", "energy_above_hull_meV_per_atom": 20, "magnetic_order": "none"}, "notes_on_the_results": {"notes": ["No value is given. In PBEsol it has an imaginary harmonic phonon, of 1.5i meV at q = (0.2, 0.2, 0) in the reciprocal axes of the cell that is given, which is small enough to be an error of the meshes or the functional. In that phonon, Au has 100% of the atoms' mean square displacement. Of the mean square motion between Au and its nearest neighbours (Au), nearly all is across the bonds. There were 2 runs, in which the phonons' mesh, the k-points and the Fermi surface's mesh stood for supercells of the following widths. At 14, 42 and 118 Å, a calculated phonon was imaginary, at 1.8i meV. At 14, 56 and 118 Å, a calculated phonon was imaginary, at 1.5i meV. For the linear response, the crystal was first relaxed again in PBEsol, where its volume is 3.2% smaller.", "The remaining notes are on the crystal's structure and ground state.", "Another structure of this formula, one from the Materials Project in space group Fm-3m, lies 20 meV per atom below the crystal."]}, "run_times": {"this_property": ["PBEsol single point (1 atom, 8×8×8 k-mesh): 3 s on 4 vCPUs (AMD EPYC).", "PBEsol relaxation, 2 runs (1 atom): 6 s (18×18×18 k-mesh, 4 steps) and 9 s (24×24×24 k-mesh, 5 steps) on 4 vCPUs (AMD EPYC).", "PBEsol+SOC DFPT electron–phonon coupling with its ground state, Boltzmann resistivity and Eliashberg equations, stopped early after an imaginary phonon, 2 runs (1 atom, 5×5×5 q-mesh): 4.1 min (15×15×15 k-mesh) and 8.2 min (20×20×20 k-mesh) on 60 vCPUs (Intel Xeon).", "Together these used 12 vCPU-hours."]}}